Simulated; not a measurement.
{"formula": "Sr6Ge5N2", "space_group": "Pmmn", "property": "plasma frequency and Fermi velocity", "method": {"name": "r²SCAN", "program": "The DFT code and BoltzTraP2 26.3.1", "known_error": "In our tests on 28 metals, its plasma frequencies missed the measured ones by 13% in the median and were mostly too high, most of all in the magnets Fe and FeSn, at 1.7 and 2.6 times the measured."}, "notes": ["BoltzTraP2 interpolated the bands from 172 irreducible k-points. The sums over the Fermi surface are at 300 K, without spin–orbit coupling. The plasma frequency is Drude's, unscreened. All electrons are taken to have one mean free path λ, which isn't calculated. Correlations that make electrons heavier are left out."], "caution": "Some of these results are doubtful; see the notes after them.", "structure": {"origin_choice": 2, "cell": {"a": 4.024, "b": 17.988, "c": 9.112}, "sites": [["Sr", "2a", 0.25, 0.25, 0.241], ["Sr", "2b", 0.25, 0.75, 0.1626], ["Sr", "4e", 0.25, 0.0661, 0.8859], ["Sr", "4e", 0.25, 0.6104, 0.4635], ["Ge", "2a", 0.25, 0.25, 0.5804], ["Ge", "4e", 0.25, 0.0554, 0.2627], ["Ge", "4e", 0.25, 0.6194, 0.8542], ["N", "4e", 0.25, 0.1669, 0.7071]], "relaxed_in": "r²SCAN", "starting_structure": "a calculated one from the Materials Project"}, "values": {"plasma_frequency_eV": 1.88, "rms_fermi_velocity_1e5_m_per_s": 5.5, "resistivity_times_mean_free_path_1e-16_ohm_m2": 76.9, "lowest_plasma_frequency_eV": 0.32, "highest_plasma_frequency_eV": 3.16, "resistivity_times_mean_free_path_along_best_axis_1e-16_ohm_m2": 27.2, "resistivity_times_mean_free_path_along_worst_axis_1e-16_ohm_m2": null}, "ground_state": {"method": "r²SCAN", "program": "dft", "energy_above_hull_meV_per_atom": 0, "magnetic_order": "none"}, "notes_on_the_results": {"notes": ["The plasma frequency is 3.16 eV along a, 0.69 along b and 0.32 along c, with a root mean square of 1.88.", "The resistivity times λ is 27.2 × 10⁻¹⁶ Ω m² along a, 548 along b and 2500 along c, with a harmonic mean of 76.9. A product of over 999 isn't given as a value, since it is only rough, and the k-mesh's noise can make it far too low.", "Its free electrons move almost only along one direction. Such a metal often opens a gap by a Peierls distortion, which needs a larger cell or less symmetry than the relaxation allows."]}, "run_times": {"this_property": ["r²SCAN single point with band energies, 5 runs (26 atoms, 80 k-points): from 22 s (bands at 30 k-points) to 67 s (bands at 320 k-points) on 16 vCPUs (AMD EPYC), summing to 3.7 min.", "BoltzTraP2, band interpolation and Boltzmann transport, 3 runs (26 atoms, 7 bands): from 2 s (30 irreducible k-points) to 2 s (172 irreducible k-points) on 4 vCPUs (Intel Xeon), summing to 6 s.", "Together these used 60 vCPU-minutes."]}}